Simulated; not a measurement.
{"film": "amorphous GeO₂", "guest": "Ag", "method": "Plane-wave PAW DFT in our DFT code, at Γ, in fixed periodic cells with one added atom of the guest. Many starts were proposed by a learned potential, and r²SCAN found every structure here, with a cutoff of 330 eV, coarse grids and a held total spin. Energies are single points at those structures, with a free spin and the program's search for lower electronic states, in r²SCAN, r²SCAN+rVV10 and PBEsol at 570 eV, and in HSE06 and DD-PBE0 at 510 eV. (The cutoffs are smooth, and the program's warnings quote their upper ends, 10% higher.) Another method may prefer another site, spin or path than r²SCAN's. DD-PBE0 is PBE0 with 1/ε∞ of exact exchange, here 0.4. A full shell with a wide gap was tested for a magnetic state only in r²SCAN. There is no spin–orbit coupling, and no thermal or zero-point term. A cell's highest filled and lowest empty Kohn–Sham levels are given where they lie at the guest, shifted for its images, which can put them outside the gap.", "cells": "The film is modelled by 6 periodic cells, with no surface, which were chosen from 11 for a low energy and a wide gap. First the learned potential PET-MAD-S 1.6 quenched them from the melt at a median rate of about 60 K/ps, with springs to keep hot anions from pairing. r²SCAN, in an earlier build of our DFT code, then aged each by keeping whichever of over 100 local disturbances lowered it, and r²SCAN+rVV10 relaxed it to zero stress. This record uses 2 of them.", "check_against_measurements": "We found no measured energy of solution or charge level to check these against. Ten ions' bonds in silica, two silicate glasses and As₂Se₃ were a mean of 3.7% from those in X-ray absorption, and mostly too long, which missed our mark of 3%. The measured ions have compensating charges nearby, which these lack, and six are in a glass of another composition.", "known_errors": "Cells scatter by a median 0.14 eV, and in 10 trials another seed's first search moved the stablest energy by a mean of 0.15 eV (each about 6% of a typical one), and at worst by 0.65 eV. In cells four times as large, 9 energies at charge +1 moved by a mean of 0.02 eV (about 1%), 16 at +2 by 0.10 eV (2%), and 10 at higher charges by 0.25 eV (5%), and at worst by 0.53 eV. About a tenth of charged sites have a potential that is centred away from the guest, and can be further off. VASP's r²SCAN, at the same structures, differed from 21 energies of solution by a mean of 0.04 eV (1.5%). A search twice as hard found a site over 0.1 eV lower for 16 of 81 charges, and ended that much higher for 3. Real films have rarer and deeper sites, and other defects, than a few small cells do, and their density may differ.", "film_alone": {"atoms_in_a_cell": {"Ge": 36, "O": 72}, "density_g_per_cm3": 3.45, "r²SCAN_permittivity_at_Γ_as_a_median_of_three_cells": {"static": 5.12, "optical": 2.5}, "gap_at_Γ_eV": {"r²SCAN": 4.08, "r²SCAN+rVV10": 4.04, "PBEsol": 3.39, "HSE06": 5.33, "DD-PBE0": 7.73}}, "definitions": "An energy of solution is that of moving one atom from its own crystal (fcc Ag, relaxed in each semilocal method on a dense mesh), or from the vacuum, to the lowest site found in a cell. Any electrons go to or from the middle of that method's gap. A real contact sets another Fermi level, and each eV higher adds the charge × 1 eV, so a negative energy needn't mean that the metal dissolves. A charge is the whole cell's, and needn't be the guest's oxidation state. Its images are corrected by Kumagai and Oba's scheme. Charges from −1 to +2 were tried. A learned potential relaxed over 100 starts in a cell, in its voids and its bonds, and at each charge r²SCAN relaxed the lowest few and some others. The guest replaces no atom, so a slow reaction with the film could end lower. A charge has values only if r²SCAN leaves no loose electron, hole or spin in the film in at least half of the cells, though the film's own bonds may take up or give a pair of electrons. A level under 0 or over the gap lies in a band. Two of the film's atoms count as bonded up to 0.33 Å over their covalent radii's sum, unless both are Si, Ge, B or P and they share two or more N, O or C neighbours. A bond is listed as broken or made only if their distance also changes by over 0.5 Å, and a metal's contacts with metals, Si or Ge aren't listed.", "stablest_charge_at_mid-gap": {"r²SCAN": "+1", "r²SCAN+rVV10": "+1", "PBEsol": "+1", "HSE06": "+1", "DD-PBE0": "+1"}, "its_mean_energy_of_solution_eV": {"from_its_crystal": {"r²SCAN": 0.08, "r²SCAN+rVV10": 0.06, "PBEsol": 0.41}, "from_the_free_atom": {"r²SCAN": -2.79, "r²SCAN+rVV10": -3.11, "PBEsol": -2.68, "HSE06": -2.6, "DD-PBE0": -2.91}}, "references'_moments_μB": {"the_free_atom": 1.0}, "mean_charge_levels_over_the_valence_edge_eV": {"r²SCAN": {"+2/+1": -0.17, "+1/−1": 3.25}, "r²SCAN+rVV10": {"+2/+1": -0.14, "+1/−1": 3.22}, "PBEsol": {"+2/+1": -0.13, "+1/−1": 2.8}, "HSE06": {"+2/+1": 0.3, "+1/−1": 4.26}, "DD-PBE0": {"+2/+1": 1.41, "+1/−1": 5.79}}, "methods_agree_on": {"the_stablest_charge": true, "the_sign_from_its_crystal": true, "the_sign_from_the_free_atom": true}, "by_charge": {"−1": {"mean_from_its_crystal_eV": {"r²SCAN": 2.49, "r²SCAN+rVV10": 2.46, "PBEsol": 2.62}, "mean_from_the_free_atom_eV": {"r²SCAN": -0.38, "r²SCAN+rVV10": -0.71, "PBEsol": -0.47, "HSE06": 0.59, "DD-PBE0": 0.94}, "r²SCAN_lowest_sites": {"cell 1": {"from_its_crystal_eV": 2.54, "charge_correction_in_that_eV": 0.22, "film's_bonds_changed": {"broken": {"Ge–O": 2}, "made": {"Ge–O": 2}}, "neighbours_Å": "O 2.33, O 2.35, O 2.44, O 2.56", "guest's_Bader_charge_e": 0.73, "cell's_moment_μB": 0, "highest_filled_level": {"over_the_film's_valence_edge_eV": 2.64, "share_on_the_guest": 0.04}, "atoms_within_3.6_Å_of_the_guest_xyz": "O -1.50 0.82 -1.57; O 0.18 -2.34 0.13; O -1.37 -0.84 1.82; O 2.38 -0.06 0.96; O 0.32 2.80 -0.94; Ge -1.40 -2.69 1.24; Ge -0.98 2.44 -2.05; O -2.41 -2.36 -0.27; Ge -0.72 -0.53 3.40; O 3.08 0.62 -1.61; Ge 1.67 -3.17 0.00"}, "cell 2": {"from_its_crystal_eV": 2.44, "charge_correction_in_that_eV": 0.22, "film's_bonds_changed": {"broken": {"Ge–O": 1}, "made": {"Ge–O": 1}}, "neighbours_Å": "O 2.32, Ge 2.43, O 2.52", "guest's_Bader_charge_e": 0.43, "cell's_moment_μB": 0, "highest_filled_level": {"over_the_film's_valence_edge_eV": 2.3, "share_on_the_guest": 0.35}, "atoms_within_3.6_Å_of_the_guest_xyz": "O 1.64 0.40 1.59; Ge -2.41 0.16 0.29; O 1.01 -2.01 -1.14; O -1.59 -2.35 -0.10; O 0.19 -2.37 1.79; O -2.38 -0.81 1.98; Ge -0.52 -2.90 -1.34; Ge 3.03 -0.74 1.65; Ge 1.22 0.96 3.22; O -3.02 1.77 0.81"}}}, "+1": {"mean_from_its_crystal_eV": {"r²SCAN": 0.08, "r²SCAN+rVV10": 0.06, "PBEsol": 0.41}, "mean_from_the_free_atom_eV": {"r²SCAN": -2.79, "r²SCAN+rVV10": -3.11, "PBEsol": -2.68, "HSE06": -2.6, "DD-PBE0": -2.91}, "r²SCAN_lowest_sites": {"cell 1": {"from_its_crystal_eV": 0.06, "charge_correction_in_that_eV": 0.27, "film's_bonds_changed": "none", "neighbours_Å": "O 2.33, O 2.33, O 2.43", "guest's_Bader_charge_e": 0.75, "cell's_moment_μB": 0, "highest_filled_level": {"over_the_film's_valence_edge_eV": 0.15, "share_on_the_guest": 0.7}, "atoms_within_3.6_Å_of_the_guest_xyz": "O -0.12 0.69 2.22; O 1.02 -1.40 -1.56; O -1.21 1.68 -1.28; O 1.41 -2.46 0.89; O 1.07 2.99 -0.64; O 2.46 -0.14 2.26; Ge 0.01 2.74 -2.01; Ge 1.67 -2.86 -0.77; Ge -1.43 1.82 2.59; Ge 1.44 1.04 3.03; O -3.54 0.37 -0.38"}, "cell 2": {"from_its_crystal_eV": 0.1, "charge_correction_in_that_eV": 0.27, "film's_bonds_changed": "none", "neighbours_Å": "O 2.44, O 2.44, O 2.46, O 2.51, O 2.65", "guest's_Bader_charge_e": 0.75, "cell's_moment_μB": 0, "highest_filled_level": {"over_the_film's_valence_edge_eV": 0.15, "share_on_the_guest": 0.69}, "atoms_within_3.6_Å_of_the_guest_xyz": "O -1.50 1.55 -1.14; O -1.18 1.01 1.88; O 1.58 0.07 -1.88; O -0.08 -1.37 2.11; O 1.71 2.02 0.08; Ge 2.48 1.53 -1.43; Ge -0.99 -0.22 3.12; O 2.50 -2.04 1.00; O -0.90 -0.15 -3.26; Ge 1.09 -2.68 1.83; Ge 0.82 -0.40 -3.41"}}}, "+2": {"mean_from_its_crystal_eV": {"r²SCAN": 2.29, "r²SCAN+rVV10": 2.21, "PBEsol": 2.23}, "mean_from_the_free_atom_eV": {"r²SCAN": -0.58, "r²SCAN+rVV10": -0.96, "PBEsol": -0.86, "HSE06": -0.24, "DD-PBE0": -0.46}, "r²SCAN_lowest_sites": {"cell 1": {"from_its_crystal_eV": 2.26, "charge_correction_in_that_eV": 1.0, "film's_bonds_changed": {"made": {"Ge–O": 1}}, "neighbours_Å": "O 2.09, O 2.16, O 2.35, O 2.61, O 2.62", "guest's_Bader_charge_e": 1.09, "cell's_moment_μB": 1.0, "guest's_Hirshfeld_moment_μB": 0.46, "lowest_empty_level": {"over_the_film's_valence_edge_eV": -0.62, "share_on_the_guest": 0.47}, "atoms_within_3.6_Å_of_the_guest_xyz": "O -1.19 -1.71 0.03; O 0.95 1.91 -0.32; O -0.05 0.59 -2.27; O 2.31 -0.76 -0.96; O -0.56 -0.91 2.39; Ge 0.31 2.33 -1.99; O -2.57 -0.19 -1.78; Ge -1.26 -2.46 1.73; O 2.20 1.25 2.14; Ge -2.78 -1.64 -0.84; Ge 2.41 2.23 0.72; Ge -1.49 -0.04 -3.13; O 0.58 -2.76 -2.08; Ge 2.14 -2.49 -1.33"}, "cell 2": {"from_its_crystal_eV": 2.32, "charge_correction_in_that_eV": 1.09, "film's_bonds_changed": {"made": {"Ge–O": 1}}, "neighbours_Å": "O 2.16, O 2.19, O 2.29, O 2.31", "guest's_Bader_charge_e": 1.09, "cell's_moment_μB": 1.0, "guest's_Hirshfeld_moment_μB": 0.45, "lowest_empty_level": {"over_the_film's_valence_edge_eV": -0.61, "share_on_the_guest": 0.46}, "atoms_within_3.6_Å_of_the_guest_xyz": "O 1.24 1.17 -1.33; O 1.63 0.44 1.40; O -1.97 -0.59 -1.02; O -1.14 -1.57 1.26; O 0.50 2.78 0.63; Ge -2.12 -2.13 -0.14; Ge 1.74 2.20 1.75; Ge 1.00 3.04 -1.04; Ge 2.13 -0.79 2.63; Ge 1.45 0.82 -3.10"}}}}, "charges_with_no_value": {"0": "In r²SCAN an electron lies in the film, away from the guest, in most or all of the cells."}, "run_times": ["the guest's starting places, by geometry alone, 2 runs: 8 to 10 s each on 4 vCPUs (AMD EPYC 9755).", "relaxations with a learned potential, and not DFT, 16 runs (109 atoms): 6 to 27 s each on one shared H100.", "relaxations at each charge, in r²SCAN at the searches' cutoff, in our DFT code, 2 runs (109 atoms): 71 to 77 s each on one H100.", "single points in r²SCAN, then r²SCAN+rVV10, then PBEsol, with the search for lower states, in our DFT code, 8 runs (108 to 109 atoms): 54 to 304 s each on 8 vCPUs (AMD EPYC, AMD EPYC 9755).", "single points in HSE06, then DD-PBE0, with the search for lower states, in our DFT code, 2 runs (108 atoms): 15 s each on one H200.", "single points in HSE06, then DD-PBE0, with the search for lower states, in our DFT code, 6 runs (109 atoms): 16 to 33 s each on one H100.", "relaxations of the film with the guest taken out, in r²SCAN at the searches' cutoff, in our DFT code, 2 runs (108 atoms): 248 to 313 s each on 4 vCPUs (AMD EPYC 9755).", "single points in r²SCAN, with the search for lower states, in our DFT code (108 atoms): 65 s on 8 vCPUs (AMD EPYC 9755).", "the free atom in r²SCAN, in our DFT code (1 atoms): 19 s on 8 vCPUs (AMD EPYC).", "the free atom in r²SCAN+rVV10, in our DFT code (1 atoms): 20 s on 8 vCPUs (AMD EPYC).", "the free atom in PBEsol, in our DFT code (1 atoms): 10 s on 8 vCPUs (AMD EPYC).", "the free atom in HSE06, in our DFT code (1 atoms): 25 s on 8 vCPUs (AMD EPYC).", "the free atom in DD-PBE0, in our DFT code (1 atoms): 50 s on 8 vCPUs (AMD EPYC 9755).", "the guest's own crystal, relaxed in r²SCAN, in our DFT code (1 atoms): 9 s on 8 vCPUs (AMD EPYC).", "the guest's own crystal, relaxed in r²SCAN+rVV10, in our DFT code (1 atoms): 10 s on 8 vCPUs (AMD EPYC).", "the guest's own crystal, relaxed in PBEsol, in our DFT code (1 atoms): 7 s on 8 vCPUs (AMD EPYC)."]}